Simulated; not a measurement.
{"formula": "InSiTe3", "space_group": "P-31m", "property": "surface energy and band edges", "of": {"face": "(1 0 -1 3)", "termination": "Te, with Te at 0.76 Å, SiTe at 1.48 Å, In at 1.78 Å, Te at 2.24 Å and Te at 3.00 Å beneath it as cut"}, "method": {"name": "r²SCAN+rVV10 on a slab, with HSE06 for the band edges that are marked so", "program": "dft", "known_error": "In our tests on ten faces, ionisation energies were on average 0.4 eV off in HSE06 and 0.8 in r²SCAN, and up to 1.1 and 1.7 too low (MgO), and seven faces' affinities 0.3 and 0.4 eV off on average, and up to 0.9 and 1.2; the surface energy is untested."}, "notes": ["Layers, chains or molecules can stay where the learned potential left them, with forces under the limit, so the outer atoms' moves are unsure.", "The cut isn't flat, but goes round some atoms.", "The cut breaks 2.9 In–Te (3.01 Å) bonds per nm², for the two new faces together.", "The slab is bare and stoichiometric. A learned potential (PET-OMat) chose its cut and starting positions, from which r²SCAN+rVV10 relaxed it, with its middle held. A reconstruction may have been missed.", "The remaining notes are on the crystal's structure and ground state.", "Without spin–orbit coupling, a narrow gap in r²SCAN+rVV10 of a compound of Sb, Te, Hg or Tl can be too wide as well as too narrow.", "With spin–orbit coupling a gap in r²SCAN+rVV10 is usually too narrow, so it needn't be nearer the real one than the gap without."], "structure": {"cell": {"a": 7.077, "c": 7.213}, "sites": [["In", "2c", "1/3", "2/3", 0], ["Si", "2e", 0, 0, 0.1602], ["Te", "6k", 0.3388, 0, 0.2626]], "relaxed_in": "r²SCAN+rVV10", "starting_structure": "a calculated one from the Materials Project", "slab": {"atoms": 80, "thickness_A": 17.9, "surface_cell": {"a": 7.08, "b": 20.06, "gamma": 79.8}}}, "values": {"surface_energy_J_per_m2": 0.25, "ionisation_energy_eV": 5.37, "electron_affinity_eV": 4.72, "ionisation_energy_hse06_eV": 5.55, "electron_affinity_hse06_eV": 4.59, "gap_at_face_eV": 0.65, "tensile_surface_stress_averaged_over_directions_N_per_m": 0.2, "outer_atoms_move_out_from_slab_middle_A": {"Te": -0.14}}, "ground_state": {"method": "r²SCAN+rVV10", "program": "dft", "energy_above_hull_meV_per_atom": 0, "magnetic_order": "none"}, "notes_on_the_results": {"notes": ["The values leave out spin–orbit coupling, which takes the crystal's gap from 0.65 to 0.54 eV, and can move both band edges."]}, "run_times": {"this_property": ["The learned potential PET-OMat, first guess at the structure, which DFT may not use (10 atoms): 7 s on 4 vCPUs (Intel Xeon).", "The learned potential PET-OMat, screening and relaxations of candidate slabs, 3 runs (at most 128 atoms): from 37 s (1 face) to 4.0 min (13 faces) on 16 vCPUs, summing to 6.0 min.", "r²SCAN+rVV10 relaxation in a fixed cell, 6 runs (cell with vacuum): from 21 s (20 atoms, 16 k-points, 3 steps) to 37 min (80 atoms, 8 k-points, 5 steps) on 16 vCPUs, summing to 61 min.", "r²SCAN+rVV10 single point, 5 runs: from 19 s (10 atoms, 80 k-points) to 60 s (20 atoms, 16 k-points, cell with vacuum) on 4 vCPUs (Intel Xeon), summing to 3.2 min.", "r²SCAN+rVV10 single point, 7 runs (cell with vacuum): from 17 s (30 atoms, 16 k-points) to 8.8 min (80 atoms, 8 k-points) on 16 vCPUs (AMD EPYC), summing to 17 min.", "r²SCAN+rVV10 single point with band energies, 3 runs (cell with vacuum): from 17 s (30 atoms, 16 k-points, bands at 7 k-points) to 11 min (80 atoms, 8 k-points, bands at 11 k-points) on 16 vCPUs (AMD EPYC), summing to 17 min.", "r²SCAN+rVV10 single point with band energies (10 atoms, 4×4×4 k-mesh, bands at 1 k-point): 13 s on 4 vCPUs (Intel Xeon).", "HSE06 single point with band energies (10 atoms, 4×4×4 k-mesh, bands at 3 k-points): 2.7 min on 16 vCPUs (Intel Xeon).", "HSE06 single point, 2 runs (cell with vacuum): 1.7 min (20 atoms, 9 k-points) and 18 min (30 atoms, 6 k-points) on 16 vCPUs (AMD EPYC).", "HSE06 single point (50 atoms, 3 k-points, cell with vacuum): 79 min on 32 vCPUs (AMD EPYC).", "Together these used 75 vCPU-hours.", "These runs were for 3 cuts of its faces together."]}}